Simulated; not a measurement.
{"formula": "Mg3Pd4Al2", "space_group": "P-3m1", "property": "plasma frequency and Fermi velocity", "method": {"name": "r²SCAN", "program": "The DFT code and BoltzTraP2 26.3.1", "known_error": "In our tests on 28 metals, its plasma frequencies missed the measured ones by 13% in the median and were mostly too high, most of all in the magnets Fe and FeSn, at 1.7 and 2.6 times the measured."}, "notes": ["BoltzTraP2 interpolated the bands from 1258 irreducible k-points. The sums over the Fermi surface are at 300 K, without spin–orbit coupling. The plasma frequency is Drude's, unscreened. All electrons are taken to have one mean free path λ, which isn't calculated. Correlations that make electrons heavier are left out."], "values": {"plasma_frequency_eV": 6.78, "rms_fermi_velocity_1e5_m_per_s": 8.8, "resistivity_times_mean_free_path_1e-16_ohm_m2": 9.73, "lowest_plasma_frequency_eV": 5.89, "highest_plasma_frequency_eV": 7.18, "resistivity_times_mean_free_path_along_best_axis_1e-16_ohm_m2": 8.85, "resistivity_times_mean_free_path_along_worst_axis_1e-16_ohm_m2": 12.2}, "structure": {"cell": {"a": 4.374, "c": 8.36}, "sites": [["Mg", "1a", 0, 0, 0], ["Mg", "2d", "1/3", "2/3", 0.426], ["Pd", "2c", 0, 0, 0.3218], ["Pd", "2d", "1/3", "2/3", 0.1079], ["Al", "2d", "1/3", "2/3", 0.7916]], "relaxed_in": "r²SCAN", "starting_structure": "a calculated one from the Alexandria database"}, "ground_state": {"method": "r²SCAN", "program": "dft", "energy_above_hull_meV_per_atom": 46, "magnetic_order": "none"}, "notes_on_the_results": {"notes": ["The plasma frequency is 7.18 eV in the ab plane and 5.89 along c, with a root mean square of 6.78. On their own k-mesh, these sums have 0.35 states per eV and atom at the Fermi level.", "The resistivity times λ is 8.85 × 10⁻¹⁶ Ω m² in the ab plane and 12.2 along c, with a harmonic mean of 9.73."]}, "run_times": {"this_property": ["r²SCAN single point with band energies (9 atoms, 405 k-points, bands at 69 k-points): 15 s on 4 vCPUs (AMD EPYC).", "r²SCAN single point with band energies, 6 runs (9 atoms, 405 k-points): from 9 s (bands at 192 k-points) to 18 s (bands at 1,258 k-points) on 16 vCPUs (AMD EPYC), summing to 67 s.", "BoltzTraP2, band interpolation and Boltzmann transport, 4 runs (9 atoms, 6 bands): from 10 s (192 irreducible k-points) to 21 s (1,258 irreducible k-points) on 4 vCPUs (AMD EPYC), summing to 55 s.", "Together these used 23 vCPU-minutes."]}}